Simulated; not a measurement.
{"formula": "ZnF2", "space_group": "P4_2/mnm", "property": "Raman spectrum", "method": {"name": "harmonic modes at Γ, from force constants, Born charges and Raman tensors by perturbation theory in r²SCAN, with Placzek's formula for a powder's areas at 532 nm and 300 K, off resonance", "program": "The DFT code, with our own scripts for the modes, their symmetries and their areas", "known_error": "In our tests on 40 insulators, half of 110 measured Raman lines were met within 1.4%, and nine in ten within 7%; the line of largest area was the one that is measured strongest in 8 of 10 crystals (whose spectra we took from memory), and no efficiency was set against a measured one."}, "notes": ["Strongest means of largest area. Widths aren't calculated, and a narrow line may stand taller.", "Only a few kinds of bond are examined in naming a mode's motion, so it may also stretch others.", "The remaining notes are on the crystal's structure and ground state.", "The gap of a halide in r²SCAN is typically 25 to 35% too narrow, by our tests."], "caution": "Some of these results are doubtful; see the notes after them.", "structure": {"cell": {"a": 4.703, "c": 3.127}, "sites": [["Zn", "2a", 0, 0, 0], ["F", "4f", 0.3032, 0.3032, 0]], "relaxed_in": "r²SCAN", "starting_structure": "a measured one from the Crystallography Open Database"}, "values": {"lines_allowed_by_symmetry": 4, "strongest_line_cm-1": 343, "strongest_line_percent_of_area": 50, "strongest_line_efficiency_1e-9_per_cm_per_sr": 7.1, "total_efficiency_1e-9_per_cm_per_sr": 14, "lines": [{"frequency_cm-1": 59, "symmetry": "B1g", "area_percent_of_strongest": "<1", "kinetic_energy_and_motion": "F 100%"}, {"frequency_cm-1": 248, "symmetry": "Eg", "area_percent_of_strongest": 96, "kinetic_energy_and_motion": "F 100%"}, {"frequency_cm-1": 343, "symmetry": "A1g", "area_percent_of_strongest": 100, "kinetic_energy_and_motion": "F 100%; stretches Zn–F"}, {"frequency_cm-1": 521, "symmetry": "B2g", "area_percent_of_strongest": 4, "kinetic_energy_and_motion": "F 100%; stretches Zn–F"}], "optical_modes_by_where_symmetry_allows_them": {"Raman": "A1g + B1g + B2g + Eg", "infrared": "A2u + 3Eu", "neither Raman nor infrared": "A2g + 2B1u"}, "mean_electronic_permittivity": 2.42}, "measured": ["The measured highest Raman-active phonon that isn't an LO mode is 522 cm⁻¹, at room temperature, by Raman scattering, on a single crystal (Porto et al., Physical Review, 1967).", "A measured frequency includes anharmonicity, which a harmonic one leaves out, and a mode that the measurement doesn't see can lie higher."], "ground_state": {"method": "r²SCAN", "program": "dft", "energy_above_hull_meV_per_atom": 0, "magnetic_order": "none"}, "notes_on_the_results": {"notes": ["The line at 248 cm⁻¹ is 96% as strong as the strongest, so a small error could make them change places.", "In the vibration at 343 cm⁻¹, with the largest move of an atom taken as 0.1 Å, the first-order changes of length include −0.06 to +0.10 Å for Zn–F (2.02 to 2.04 Å long, and changing most at 2.02).", "A separate calculation of its harmonic spectrum, by frozen waves, found no imaginary mode at its own wavevectors."]}, "run_times": {"this_property": ["r²SCAN DFPT Γ-point phonons, permittivity and Born charges with their ground state (6 atoms, 128 k-points, further k-points of its own for the field's response): 23 s on 4 vCPUs (AMD EPYC).", "r²SCAN DFPT Raman tensors and χ⁽²⁾ with their ground state (6 atoms, 80 k-points, 200-point k-mesh for the density and further k-points of its own for the field's response): 19 s on 16 vCPUs (AMD EPYC).", "Together these used 6.6 vCPU-minutes."]}}